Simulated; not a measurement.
{"formula": "Cs2Au2TiTe4", "space_group": "C222", "property": "Bader charges", "method": {"name": "r²SCAN+rVV10, with Bader's analysis of the density", "program": "our DFT code", "known_error": "In our tests on over 100 crystals, our DFT code's and VASP's mean charges of an element differed by 0.01 e in the median, and by about 0.3 e at most, in perchlorates, where our DFT code's match a calculation with all the electrons."}, "notes": ["A Bader charge is not an oxidation state: in a salt it's usually smaller, and in an alloy it also counts how the atoms share the space.", "Our own script averages the atoms' charges, and gives any maximum of the density on a bond between two like atoms of a non-metal or metalloid to those atoms.", "The values leave out spin–orbit coupling.", "The remaining notes are on the crystal's structure and ground state.", "Without spin–orbit coupling, a narrow gap in r²SCAN+rVV10 of a compound of Sb, Te, Hg or Tl can be too wide as well as too narrow."], "structure": {"cell": {"a": 6.373, "b": 15.081, "c": 6.364}, "sites": [["Cs", "4k", 0.25, 0.25, 0.2618], ["Au", "2a", 0, 0, 0], ["Au", "2c", 0.5, 0, 0.5], ["Ti", "2b", 0, 0.5, 0], ["Te", "8l", 0.238, 0.396, 0.7633]], "relaxed_in": "r²SCAN+rVV10", "starting_structure": "a calculated one from the Open Quantum Materials Database"}, "values": {"mean_charges_e": {"Cs": 0.77, "Au": -0.36, "Ti": 1.48, "Te": -0.57}, "mean_basin_volumes_Å3": {"Cs": 37.4, "Au": 28.1, "Ti": 12.0, "Te": 40.7}}, "ground_state": {"method": "r²SCAN+rVV10", "program": "our DFT code", "energy_above_hull_meV_per_atom": 0, "magnetic_order": "none"}, "run_times": {"this_property": ["Our DFT code, r²SCAN+rVV10 single point with Bader charges (9 atoms, 128 k-points): 66 s on 4 vCPUs (Intel Xeon)."]}}